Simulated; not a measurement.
{"material": "amorphous Sb₄₁Te₅₉", "nominal_atomic_percent": {"Sb": 41.0, "Te": 59.0}, "how_its_cells_were_made": "A learned potential (a NEP) cooled 6 melts of about 100 atoms (starting temperature 1200 K) at 2.1 K/ps, under 0.3 GPa, and another, PET-MAD, annealed them. VASP, in r²SCAN+rVV10 without spin, then relaxed each glass's atoms and volume at 0 K. The melts were cooled under a load, which was chosen to bring six trial glasses near their measured densities. So fast a quench leaves more disorder than a real glass has, and the composition may really crystallise or unmix.", "remarks": ["Some of these results are doubtful; see the notes after them."], "cell": "Number 5 of 5. One cell's values scatter about the glass's.", "atoms_in_the_cell": {"Sb": 42, "Te": 60}, "structure": {"method": "A learned potential's quench, last relaxed in r²SCAN+rVV10 by our DFT code.", "cubic_cell_side_angstrom": 15.337, "positions_angstrom": {"Sb": [[0.26, 3.01, 9.05], [3.64, 7.76, 13.31], [10.94, 10.05, 4.52], [7.01, 3.0, 9.69], [2.18, 10.11, 10.13], [1.43, 12.86, 14.41], [8.49, 6.34, 3.15], [0.07, 4.93, 1.53], [7.8, 0.18, 3.93], [0.22, 0.55, 4.35], [10.54, 2.6, 11.74], [6.94, 6.01, 6.5], [4.56, 2.74, 4.82], [4.61, 8.72, 2.04], [5.07, 9.76, 6.39], [9.27, 0.62, 8.5], [4.97, 4.54, 1.4], [1.32, 2.97, 13.14], [10.94, 3.22, 4.28], [12.03, 10.25, 14.03], [4.57, 15.33, 13.02], [8.74, 12.4, 0.14], [11.02, 3.99, 0.43], [15.19, 6.78, 8.13], [4.46, 4.13, 12.68], [1.13, 7.96, 11.85], [12.16, 13.3, 7.36], [9.33, 13.84, 11.79], [15.2, 0.91, 0.76], [15.06, 10.76, 8.7], [12.89, 12.77, 2.32], [11.56, 8.42, 8.09], [4.83, 6.96, 9.61], [14.27, 3.27, 14.74], [0.38, 9.3, 0.93], [0.94, 14.65, 9.38], [11.44, 6.81, 12.75], [12.62, 5.56, 3.7], [5.58, 14.98, 7.6], [3.94, 13.83, 3.67], [13.24, 4.71, 8.77], [8.52, 9.98, 11.82]], "Te": [[10.69, 6.9, 1.57], [6.58, 10.82, 2.39], [1.81, 12.83, 7.19], [4.89, 4.52, 7.7], [13.66, 8.19, 6.11], [13.35, 8.93, 10.18], [12.96, 9.9, 1.69], [0.79, 9.9, 4.83], [9.69, 3.77, 9.0], [10.43, 5.76, 5.52], [7.08, 12.41, 13.1], [9.73, 7.41, 10.61], [10.23, 12.47, 3.26], [9.44, 4.94, 13.62], [11.46, 0.16, 10.21], [6.7, 5.31, 11.34], [14.53, 0.76, 7.66], [2.88, 8.57, 7.82], [2.88, 13.28, 12.0], [10.3, 10.99, 7.19], [10.55, 15.24, 6.07], [4.05, 1.87, 10.94], [3.37, 10.8, 4.13], [11.47, 12.93, 14.77], [2.2, 5.58, 10.54], [9.27, 9.28, 14.47], [7.96, 1.44, 11.98], [5.3, 0.99, 2.64], [3.22, 0.77, 6.36], [8.72, 15.33, 0.3], [4.27, 12.59, 8.51], [5.27, 9.17, 11.5], [14.67, 7.04, 14.93], [5.13, 12.95, 1.2], [14.45, 14.41, 14.05], [11.01, 1.19, 14.54], [8.98, 3.22, 2.24], [2.72, 1.1, 14.86], [6.67, 13.42, 5.53], [1.25, 13.84, 2.59], [8.12, 13.25, 9.31], [15.3, 10.64, 13.36], [14.95, 1.47, 11.42], [1.77, 2.62, 3.06], [7.19, 8.18, 8.27], [13.85, 12.65, 5.25], [7.34, 2.28, 5.76], [6.23, 3.02, 14.7], [1.1, 7.63, 3.29], [8.3, 8.97, 4.42], [4.9, 7.29, 4.91], [13.1, 0.78, 2.76], [2.57, 5.52, 0.2], [13.34, 5.03, 11.62], [1.12, 5.0, 6.24], [14.36, 12.88, 10.44], [3.55, 9.99, 14.99], [14.12, 3.74, 5.53], [6.52, 6.85, 0.72], [10.97, 11.4, 11.35]]}}, "density": {"method": "The volume that VASP's r²SCAN+rVV10 gave after the learned potential's quench.", "known_error": "It was about 4% under the measured density in 32 chalcogenide glasses and films.", "g_per_cm3": 5.88}, "thermal_conductivity": {"method": "Calculated by the harmonic theory of Allen and Feldman, in r²SCAN+rVV10 without spin, by our plane-wave PAW DFT code. That relaxed the cell's atoms again at its volume, to 0.003 eV/Å, and found its force constants by perturbation theory, at 300 eV and Γ. They were interpolated to 4×4×4 wavevectors, with the long-ranged forces of the Born charges. A mode's diffusivity sums its couplings to the others by the heat flux, and we gave that sum's delta function a Gaussian's standard deviation of 0.25 meV, which is four spacings of the lower half of the modes. The modes have Bose–Einstein statistics, and the structure is frozen at every temperature. Anharmonicity, the long free paths of sound waves, any electrons' heat and a film's interfaces are left out.", "known_error": "It usually reads low, and it failed its check on changes. For about 35 chalcogenide glasses and films at room temperature, it gave a median of about 0.75 of the measured value, and 0.6 to 1.15 for eight in ten. Most bulk selenides read about 0.7, as did Ge₂Sb₂Te₅, the best-measured film, while one laboratory's films and two Te-rich glasses mostly read high. It followed the changes among bulk Ge–Ga–Se glasses, but among like tellurides it did worse than assuming none. Other temperatures are unchecked, and many such glasses soften or crystallise below 600 K.", "cautions": ["Some of these results are doubtful; see the notes after them."], "at_300_k_w_per_m_k": 0.153, "along_x_y_and_z_at_300_k_w_per_m_k": [0.138, 0.165, 0.156], "by_temperature_w_per_m_k": {"100 K": 0.143, "150 K": 0.149, "200 K": 0.151, "250 K": 0.152, "300 K": 0.153, "400 K": 0.153, "500 K": 0.154, "600 K": 0.154}, "notes_on_the_results": {"cautions": ["In this cell, some interpolated modes away from Γ are imaginary, and are left out."]}}, "dielectric_response": {"method": "Perturbation theory in r²SCAN+rVV10 by our DFT code, on one shifted k-point, with the ions' part from the harmonic modes at Γ. One soft mode can dominate that part in a cell.", "known_error": "These weren't checked against measurements, and defect levels in a quenched cell's gap can inflate them. In 99 chalcogenide cells the electronic constant was a median 6% above that of a method in VASP, and the static one 9%. In this cell, the program warned that the k-points may be too few for this response.", "electronic_dielectric_constant": 20.9, "static_dielectric_constant": 63.1, "mean_born_charges_e": {"Sb": 3.02, "Te": -2.11}}, "notes_on_the_results": {"remarks": ["5 of the 6 melts showed Bragg peaks at first, and ended amorphous only when cooled again, faster.", "1 of the 6 melts ended with crystallites or stacked layers, and is left out."]}, "run_times": ["r²SCAN+rVV10 relaxation, perturbation theory with a field and Allen–Feldman sums in our DFT code (102 atoms): 3,443 s on 16 vCPUs (AMD EPYC)."]}